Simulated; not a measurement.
{"formula": "Tl4PbTe3", "space_group": "I4/mcm", "property": "a U for most anions' p and metals' d shells, and the gap", "method": {"name": "ACBN0, starting from the crystal as relaxed in r²SCAN+rVV10", "program": "Octopus 16.4; Quantum ESPRESSO 7.5", "run_in": "PBEsol+U by ACBN0", "as_run": ["Octopus calculated a U, less its J, for each shell below, from its own orbitals and occupations by ACBN0, self-consistently in PBEsol, without spin or spin–orbit coupling and with no atom moved."], "by_quantity": ["band gap: PBEsol with ACBN0's U's"], "in_general": "ACBN0 gives most anions' p shells and most metals' filled or filling d shells a U, from their Hartree–Fock energy, self-consistently in PBEsol without spin–orbit coupling. Its orbitals aren't orthogonalised, which can change gaps by 1 eV. A magnet starts from its ground state's order, and its orbitals' states aren't searched. On 67 crystals, four magnetic, our tests missed measured gaps by 0.5 eV on average, and by up to 2.4. Octopus calculates the U's and the bands, and Quantum ESPRESSO checks the gap with the same U's. Our own scripts read the gaps from them."}, "notes": ["Octopus calculated a U, less its J, for each shell below, from its own orbitals and occupations by ACBN0, self-consistently in PBEsol, without spin or spin–orbit coupling and with no atom moved.", "The band edges were sought on the k-mesh, and at the ground state's own edges and nearest valleys."], "structure": {"cell": {"a": 8.87, "c": 13.137}, "sites": [["Tl", "16l", 0.146, 0.646, 0.1605], ["Pb", "4c", 0, 0, 0], ["Te", "4a", 0, 0, 0.25], ["Te", "8h", 0.3356, 0.8356, 0]], "relaxed_in": "r²SCAN+rVV10", "starting_structure": "a measured one from the Crystallography Open Database"}, "values": {"band_gap_by_ACBN0_in_eV": 0.28, "mean_U_of_the_most_electronegative_anion's_p_shell_by_ACBN0_in_eV": 2.0}, "notes_on_the_results": {"notes": ["Hubbard U: Pb 5d 14.70, Tl 5d 13.93, Te1 5p 2.14 and Te2 5p 2.00 eV. No other shell gets one. A state counts towards a U by its share on that shell, so the U is smaller, often by half, where the shell's band mixes with another.", "Band gap: those U's give 0.28 eV (Quantum ESPRESSO, which checks it, gives 0.28 eV). It is direct. In plain PBEsol, on the same structure, there is no gap."]}, "run_times": {"this_calculation": ["Octopus, PBEsol ACBN0 self-consistent DFT+U ground state with a second run without U (16 atoms, 2×2×2 k-mesh, 54×52×54 real-space grid): 2.0 h on 16 vCPUs (Intel Xeon)."]}}